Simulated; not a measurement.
{"formula": "C18H20Cu2I2N2O4S2", "space_group": "P-1", "property": "band gap", "method": {"name": "HSE06, without phonons or spin–orbit coupling, but for the values that name the coupling", "program": "dft", "known_error": "In our tests on 80 compounds of Cu or Ag, HSE06 missed the measured gap by 0.35 eV on average, and was usually too narrow."}, "notes": ["The change that spin–orbit coupling makes to the gap is from HSE06 made self-consistent with it.", "Coordinates of k are in the reciprocal axes of the conventional cell.", "The remaining notes are on the crystal's structure and ground state.", "r²SCAN binds monovalent Cu in halides too weakly against divalent Cu and the metal, by 0.3 to 0.5 eV for each Cu atom in our tests against measurement. So it makes the real CuCl, CuBr and CuI unstable, and halides with less Cu too stable."], "structure": {"cell": {"a": 4.367, "b": 10.336, "c": 12.104, "alpha": 98.96, "beta": 92.94, "gamma": 95.49}, "sites": [["N", "2i", 0.0516, 0.3245, 0.0971], ["H", "2i", 0.1586, 0.5042, 0.8637], ["H", "2i", 0.0889, 0.4622, 0.317], ["H", "2i", 0.103, 0.7005, 0.2973], ["H", "2i", 0.1449, 0.7227, 0.5289], ["H", "2i", 0.2064, 0.5128, 0.0796], ["H", "2i", 0.2583, 0.5582, 0.5109], ["H", "2i", 0.3972, 0.0413, 0.8607], ["H", "2i", 0.4325, 0.6878, 0.2197], ["H", "2i", 0.4475, 0.4528, 0.2572], ["H", "2i", 0.4872, 0.6899, 0.5991], ["Cu", "2i", 0.3467, 0.0788, 0.5636], ["C", "2i", 0.092, 0.8989, 0.9279], ["C", "2i", 0.0738, 0.4648, 0.1387], ["C", "2i", 0.127, 0.124, 0.9956], ["C", "2i", 0.1458, 0.7695, 0.8636], ["C", "2i", 0.2268, 0.0239, 0.9204], ["C", "2i", 0.2234, 0.2677, 0.0127], ["C", "2i", 0.2351, 0.5005, 0.2561], ["C", "2i", 0.3089, 0.649, 0.2858], ["C", "2i", 0.3377, 0.663, 0.5225], ["O", "2i", 0.328, 0.7455, 0.7929], ["O", "2i", 0.4151, 0.3266, 0.9644], ["S", "2i", 0.4304, 0.3009, 0.5903], ["I", "2i", 0.1669, 0.0104, 0.3474]], "relaxed_in": "r²SCAN+rVV10", "starting_structure": "a measured one from the Crystallography Open Database"}, "values": {"band_gap_eV": 1.25, "gap_type": "direct", "valence_top_at": "zone-boundary point k = (0, 0.5, −0.5)", "conduction_bottom_at": "zone-boundary point k = (0, 0.5, −0.5)", "least_direct_gap_eV": 1.25, "band_gap_with_spin_orbit_eV": 1.15, "least_direct_gap_with_spin_orbit_eV": 1.15}, "ground_state": {"method": "r²SCAN+rVV10", "program": "dft", "energy_above_hull_meV_per_atom": 184, "band_gap_eV": 0.29, "band_gap_with_spin_orbit_eV": 0.25, "magnetic_order": "none"}, "notes_on_the_results": {"notes": ["The conduction bands are as low at the zone-boundary point k = (0, 0, 0.5), to within 0.01 eV.", "The coupling changes the ground state's gap, and its direct gaps on average, by so little that the bands are taken not to be inverted by it."]}, "run_times": {"this_property": ["HSE06 single point with band energies, 2 runs (50 atoms): 41 s (20 k-points, bands at 6 k-points) and 51 s (24 k-points, bands at 4 k-points) on 32 vCPUs (AMD EPYC).", "HSE06 single point with band energies (50 atoms, 8 k-points, bands at 4 k-points): 35 s on 16 vCPUs (AMD EPYC).", "HSE06+SOC single point with band energies (50 atoms, 20 k-points, bands at 2 k-points): 14 min on 8 vCPUs (AMD EPYC).", "Together these used 2.8 vCPU-hours."]}}